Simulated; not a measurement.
{"formula": "CuCr4SnSe8", "space_group": "F-43m", "property": "electric field gradients and quadrupole couplings", "method": {"name": "r²SCAN", "program": "dft", "known_error": "In our tests on 74 crystals, none a known magnet or with a U, 83 quadrupole couplings lay typically 10% from the measured ones, but small ones can be far off, and in four salts with nearly degenerate d orbitals Fe's Mössbauer splittings were mostly 1.6 to 3 times too large."}, "notes": ["The gradients are for atoms at rest. Vzz is the tensor's principal value of largest size. A coupling is the size of eQVzz/h, for the isotope's tabulated quadrupole moment Q (Stone, IAEA, INDC(NDS)-0833, 2021). A site's number counts its element's sites in the structure's order.", "Spin–orbit coupling is left out, which can move the gradients at and beside Sn. In our tests it moved some heavy elements' by next to nothing, and Bi's in Bi₂Se₃ by over half.", "The gradients are those of the magnetic state, whose order, uneven filling of the orbitals or slight distortion can give a site a gradient or an asymmetry that the structure's symmetry forbids. Where it makes a site's atoms differ, the largest is given. An NQR line leaves out the hyperfine field of that order, which would split it.", "The remaining notes are on the crystal's structure and ground state.", "Without a U, r²SCAN can turn an insulating sulfide or selenide with moments into a metal, as r²SCAN did GaV₄S₈ in our tests, though most such metals had no gap in HSE06 either.", "r²SCAN can give a metal moments that are too large, or that the real one lacks, and can choose the wrong order."], "caution": "Some of these results are doubtful; see the notes after them.", "values": {"sites": {"Cu": {"Vzz_1e21_V_per_m2": 0.0}, "Cr": {"Vzz_1e21_V_per_m2": -1.38, "asymmetry": 0.0, "Vzz_axis": "along ⟨111⟩", "isotope": "53Cr", "quadrupole_coupling_size_MHz": 5.0, "highest_NQR_line_MHz": 2.5}, "Sn": {"Vzz_1e21_V_per_m2": 0.0}, "Se1": {"Vzz_1e21_V_per_m2": 21.0, "asymmetry": 0.0}, "Se2": {"Vzz_1e21_V_per_m2": 3.4, "asymmetry": 0.0}}}, "structure": {"cell": {"a": 10.699}, "sites": [["Cu", "4a", 0, 0, 0], ["Cr", "16e", 0.6301, 0.6301, 0.6301], ["Sn", "4c", 0.25, 0.25, 0.25], ["Se", "16e", 0.3915, 0.3915, 0.3915], ["Se", "16e", 0.8669, 0.8669, 0.8669]], "relaxed_in": "r²SCAN", "starting_structure": "a calculated one, made by putting other elements into a structure from the Materials Project or the Crystallography Open Database and relaxing it with the learned potential PET-OMat"}, "ground_state": {"method": "r²SCAN", "program": "dft", "energy_above_hull_meV_per_atom": 19, "magnetic_order": "ferromagnetic"}, "notes_on_the_results": {"notes": ["Among the atoms of Cr, Vzz lies along 4 different directions.", "By Löwdin's projections, Cr's d orbitals hold 4.73 electrons, and dxy + dx²−y² − (dxz + dyz)/2 − dz² is −0.05, with z along the axis of Vzz. These counts move charge from anions to cations, so they compare only between sites with like neighbours, and to about 0.03 electron. A positive imbalance makes Vzz more positive, but uneven p orbitals, which aren't counted, often outweigh it.", "At Se1 and Se2, a coarser mesh of k-points may change the gradient by up to a quarter, or by 0.04 × 10²¹ V/m² where it is small."]}, "run_times": {"this_property": ["r²SCAN single point with electric field gradients, 2 runs (14 atoms, spin-polarised): 35 s (7×7×7 k-mesh) and 75 s (9×9×9 k-mesh) on 16 vCPUs (AMD EPYC).", "r²SCAN single point (14 atoms, 8×8×8 k-mesh, spin-polarised): 85 s on 16 vCPUs (AMD EPYC).", "Together these used 52 vCPU-minutes."]}}